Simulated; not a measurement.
{"formula": "Ca13Rh2", "space_group": "P-1", "property": "surface energy and work function", "of": {"face": "(1 3 2)", "termination": "3 Ca (out of Ca13Rh2), with Ca10Rh2 (out of Ca13Rh2) at 2.78 Å and Ca13Rh2 at 5.58 Å beneath it as cut"}, "method": {"name": "r²SCAN on a slab", "program": "dft", "known_error": "In our r²SCAN tests, work functions were 0.2 eV too low on average and up to 0.7 (37 faces of 16 crystals), and five elements' mean surface energies within 21% of measurement; compounds' are untested."}, "notes": ["The surface stress is rough: in our test on one face of a metal, it went from 0.8 to 1.9 N/m with the mesh and the thickness.", "The cut isn't flat, but goes round some atoms.", "The cut breaks 30.0 Ca–Ca (3.96 to 4.03 Å) bonds per nm², for the two new faces together.", "The slab is bare and stoichiometric. A learned potential (PET-OMat) chose its cut and starting positions, from which r²SCAN relaxed it. A reconstruction may have been missed, and no other thickness was tried."], "structure": {"cell": {"a": 6.852, "b": 8.876, "c": 10.484, "alpha": 65.03, "beta": 83.72, "gamma": 82.32}, "sites": [["Ca", "1a", 0, 0, 0], ["Ca", "2i", 0.0814, 0.8505, 0.6933], ["Ca", "2i", 0.147, 0.6958, 0.3833], ["Ca", "2i", 0.2305, 0.5403, 0.0763], ["Ca", "2i", 0.3052, 0.3799, 0.7685], ["Ca", "2i", 0.38, 0.2285, 0.4659], ["Ca", "2i", 0.4645, 0.0734, 0.1559], ["Rh", "2i", 0.1935, 0.1147, 0.7309]], "relaxed_in": "r²SCAN", "starting_structure": "a calculated one from the Alexandria database", "slab": {"atoms": 60, "thickness_A": 11.2, "surface_cell": {"a": 12.51, "b": 16.32, "gamma": 85.8}}}, "values": {"surface_energy_J_per_m2": 0.61, "work_function_eV": 2.63, "tensile_surface_stress_averaged_over_directions_N_per_m": 0.3, "outer_atoms_move_out_from_slab_middle_A": {"Ca": {"least": -0.19, "greatest": -0.04}}}, "ground_state": {"method": "r²SCAN", "program": "dft", "energy_above_hull_meV_per_atom": 6, "magnetic_order": "none"}, "notes_on_the_results": {"notes": ["Another cut of this face gives 0.54 J/m²."]}, "run_times": {"this_property": ["The learned potential PET-OMat, first guess at the structure, which DFT may not use (15 atoms): 9 s on 4 vCPUs (AMD EPYC).", "The learned potential PET-OMat, screening and relaxations of candidate slabs, 4 runs (at most 112 atoms): from 32 s (1 face) to 6.2 min (20 faces) on 16 vCPUs, summing to 8.0 min.", "r²SCAN relaxation in a fixed cell, 5 runs (cell with vacuum, 4 steps): from 67 s (30 atoms, 16 k-points) to 2.8 min (60 atoms, 10 k-points) on 16 vCPUs (AMD EPYC), summing to 9.9 min.", "r²SCAN single point, 8 runs: from 53 s (15 atoms, 432 k-points) to 3.1 min (60 atoms, 20 k-points, cell with vacuum) on 16 vCPUs, summing to 15 min.", "Together these used 8.7 vCPU-hours.", "These runs were for 5 cuts of its faces together."]}}